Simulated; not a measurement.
{"formula": "SrNi3Ge2", "space_group": "P6_3/mmc", "property": "surface energy and work function", "of": {"face": "(1 0 -1 0)", "termination": "half a plane of SrNi, with NiGe at 1.16 Å beneath it as cut"}, "method": {"name": "r²SCAN on a slab", "program": "dft", "known_error": "In our r²SCAN tests, work functions were 0.2 eV too low on average and up to 0.7 (37 faces of 16 crystals), and five elements' mean surface energies within 21% of measurement; compounds' are untested."}, "notes": ["Those differ slightly, which adds to the error of any difference between the runs, and can by itself fail a check.", "The slab has no spin, so any moment that Ni would take up at the face is left out.", "The surface stress is rough: in our test on one face of a metal, it went from 0.8 to 1.9 N/m with the mesh and the thickness.", "The cut leaves half of one plane on each side, and a face that ends in a whole plane can have very different values.", "The cut breaks 17.5 Ni–Ge (2.34 to 2.68 Å), 17.5 Sr–Ni (3.44 to 3.55 Å), 10.5 Ni–Ni (2.53 Å), 7.0 Sr–Ge (3.20 Å) and 7.0 Sr–Sr (4.02 Å) bonds per nm², for the two new faces together.", "The slab is bare and stoichiometric. A learned potential (PET-OMat) chose its cut and starting positions, from which r²SCAN relaxed it. A reconstruction may have been missed, and no other thickness was tried."], "structure": {"cell": {"a": 4.019, "c": 14.213}, "sites": [["Sr", "2b", 0, 0, 0.25], ["Ni", "2a", 0, 0, 0], ["Ni", "4f", "1/3", "2/3", 0.0716], ["Ge", "4f", "1/3", "2/3", 0.5945]], "relaxed_in": "r²SCAN", "starting_structure": "a calculated one from the Materials Project", "slab": {"atoms": 36, "thickness_A": 10.4, "surface_cell": {"a": 4.02, "b": 14.21, "gamma": 90.0}}}, "values": {"surface_energy_J_per_m2": 1.56, "work_function_eV": 3.22, "tensile_surface_stress_averaged_over_directions_N_per_m": -0.3, "outer_atoms_move_out_from_slab_middle_A": {"Sr": -0.03, "Ni": -0.39}}, "ground_state": {"method": "r²SCAN", "program": "dft", "energy_above_hull_meV_per_atom": 4, "magnetic_order": "none"}, "notes_on_the_results": {"notes": ["Another cut of this face gives 1.57 J/m², as the mean of its two sides."]}, "run_times": {"this_property": ["The learned potential PET-OMat, first guess at the structure, which DFT may not use (12 atoms): 8 s on 4 vCPUs (Intel Xeon).", "The learned potential PET-OMat, screening and relaxations of candidate slabs, 4 runs: from 17 s (at most 130 atoms) to 3.7 min (at most 112 atoms, 13 faces) on 16 vCPUs, summing to 6.4 min.", "r²SCAN relaxation in a fixed cell, 2 runs (cell with vacuum, 5 steps): 21 s (12 atoms, 81 k-points) and 10 min (24 atoms, 54 k-points) on 4 vCPUs (AMD EPYC).", "r²SCAN single point, 3 runs: from 33 s (12 atoms, 980 k-points) to 2.8 min (24 atoms, 560 k-points) on 4 vCPUs (Intel Xeon), summing to 4.0 min.", "r²SCAN single point (24 atoms, 112 k-points, cell with vacuum): 14 min on 4 vCPUs (Intel Xeon 6975P-C).", "r²SCAN relaxation in a fixed cell, 4 runs (cell with vacuum, 5 steps): from 55 s (36 atoms, 27 k-points) to 5.0 min (96 atoms, 15 k-points) on 16 vCPUs, summing to 8.9 min.", "r²SCAN single point, 7 runs: from 21 s (12 atoms, 1,064 k-points) to 6.1 min (96 atoms, 28 k-points, cell with vacuum) on 16 vCPUs, summing to 14 min.", "Together these used 9.8 vCPU-hours.", "These runs were for 6 cuts of its faces together."]}}